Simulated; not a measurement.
{"formula": "K2PrCl5", "space_group": "Pnma", "property": "band gap", "method": {"name": "HSE06, without phonons or spin–orbit coupling", "program": "our DFT code"}, "notes": ["HSE06's band edges were sought on its k-mesh, at points where the ground state's bands lie at or near their edges, and where its own levels pointed to a narrower gap. So a place that symmetry doesn't fix is usually taken from those bands, and is only rough.", "Real 4f levels can lie within the gap, and absorb light below it.", "Coordinates of k are in the reciprocal axes of the conventional cell.", "The remaining notes are on the crystal's structure and ground state.", "Pr is calculated as trivalent, with its 4f electrons held in the core, so their moment and levels are left out. Its PAW file is pslibrary's, regenerated with an added f projector that was set by agreement with VASP."], "structure": {"cell": {"a": 12.538, "b": 8.75, "c": 7.908}, "sites": [["K", "8d", 0.1718, 0.0058, 0.0524], ["Pr", "4c", 0.0075, 0.25, 0.5799], ["Cl", "4c", 0.0057, 0.25, 0.9344], ["Cl", "4c", 0.184, 0.25, 0.3664], ["Cl", "4c", 0.2898, 0.25, 0.8319], ["Cl", "8d", 0.0796, 0.545, 0.6692]], "relaxed_in": "r²SCAN+rVV10", "starting_structure": "a calculated one from the Materials Project"}, "values": {"band_gap_eV": 6.07, "gap_type": "indirect, but nearly direct", "valence_top_at": "Γ", "conduction_bottom_at": "zone-boundary point k = (0, 0, 0.5)", "least_direct_gap_eV": 6.09, "least_direct_gap_at": "near k = (0, 0, 0.42)"}, "ground_state": {"method": "r²SCAN+rVV10", "program": "our DFT code", "energy_above_hull_meV_per_atom": 0, "band_gap_eV": 5.18, "magnetic_order_without_4f_moments": "none"}, "notes_on_the_results": {"on_the_method": {"known_error": "In our tests on 19 halides to which it gave over 6 eV, HSE06 was 2 eV narrower than the measured gap on average."}}, "run_times": {"this_property": ["Our DFT code, HSE06 single point with band energies (32 atoms, 8 k-points, bands at 5 k-points): 3.8 min on 32 vCPUs (AMD EPYC)."]}}